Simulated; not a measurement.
{"formula": "WMo", "space_group": "Fd-3m", "property": "surface energy and work function", "of": {"face": "(1 1 0)", "termination": "WMo, with WMo at 2.23 Å beneath it as cut"}, "method": {"name": "r²SCAN on a slab", "program": "dft", "known_error": "In our r²SCAN tests, work functions were 0.2 eV too low on average and up to 0.7 (37 faces of 16 crystals), and five elements' mean surface energies within 21% of measurement; compounds' are untested."}, "notes": ["The surface stress is rough: in our test on one face of a metal, it went from 0.8 to 1.9 N/m with the mesh and the thickness.", "The cut breaks 42.5 W–Mo (2.74 to 3.16 Å), 7.1 Mo–Mo (2.74 Å) and 7.1 W–W (2.74 Å) bonds per nm², for the two new faces together.", "The slab is bare and stoichiometric. A learned potential (PET-OMat) chose its cut and starting positions, from which r²SCAN relaxed it. A reconstruction may have been missed, and no other thickness was tried.", "The values leave out spin–orbit coupling."], "values": {"surface_energy_J_per_m2": 3.28, "work_function_eV": 4.71, "tensile_surface_stress_averaged_over_directions_N_per_m": 3.9, "outer_atoms_move_out_from_slab_middle_A": {"W": -0.09, "Mo": -0.07}}, "structure": {"origin_choice": 2, "cell": {"a": 6.32}, "sites": [["W", "8a", 0.125, 0.125, 0.125], ["Mo", "8b", 0.375, 0.375, 0.375]], "relaxed_in": "r²SCAN", "starting_structure": "an ordered model of a disordered alloy, made by putting other elements into a structure from the Materials Project or the Crystallography Open Database and relaxing it with the learned potential PET-OMat", "slab": {"atoms": 28, "thickness_A": 15.6, "surface_cell": {"a": 4.47, "b": 6.32, "gamma": 90.0}}}, "ground_state": {"method": "r²SCAN", "program": "dft", "energy_above_hull_meV_per_atom": 7, "magnetic_order": "none"}, "notes_on_the_results": {"notes": ["The remaining notes are on the crystal's structure and ground state.", "The crystal lies 7 meV per atom above another structure of this formula, one from OQMD in space group Pm-3m."]}, "run_times": {"this_property": ["The learned potential PET-OMat, first guess at the structure, which DFT may not use (4 atoms): 9 s on 4 vCPUs (Intel Xeon).", "The learned potential PET-OMat, screening and relaxations of candidate slabs, 3 runs (at most 112 atoms): from 18 s (1 face) to 77 s (8 faces) on 16 vCPUs, summing to 2.0 min.", "r²SCAN relaxation in a fixed cell, 4 runs (cell with vacuum): from 8 s (16 atoms, 81 k-points, 7 steps) to 66 s (40 atoms, 36 k-points, 5 steps) on 16 vCPUs (AMD EPYC), summing to 2.0 min.", "r²SCAN single point, 4 runs (cell with vacuum): from 8 s (16 atoms, 169 k-points) to 59 s (40 atoms, 81 k-points) on 16 vCPUs (AMD EPYC), summing to 2.2 min.", "r²SCAN single point, 4 runs: from 17 s (4 atoms, 3,549 k-points) to 49 s (4 atoms, 3,393 k-points) on 4 vCPUs, summing to 2.2 min.", "Together these used 1.8 vCPU-hours.", "These runs were for 4 cuts of its faces together."]}}